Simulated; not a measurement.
{"formula": "Cs2O", "space_group": "R-3m", "property": "point defect", "of": {"defect": "interstitial Li"}, "method": {"name": "r²SCAN+rVV10 supercell at one k-point, searched from several starting structures in PBEsol, corrected for its size, and set against HSE06's band edges", "program": "VASP 6.6.1, with our DFT code for the band edges and the permittivity, and pydefect 0.10.1 for the correction"}, "notes": ["Charges from +1 to −1 were calculated, in a supercell of 48 atoms whose images lie 11.5 Å apart. There, at one mean-value k-point, away from Γ, VASP relaxed nine defect structures with PBEsol, and then, with r²SCAN+rVV10, the best at each charge that the defect held. A relaxation stops, often at its first step in the second functional, once it is predicted to gain under 4 meV more in the first or 8 meV in the second, and that gain is counted. One that runs out of steps may have up to 50 meV left. The size correction (after Kumagai and Oba) uses a static permittivity of 5.5 to 13.6 by axis.", "Only the nearest neighbours are listed, so longer bonds may be left out.", "The remaining notes are on the crystal's structure and ground state.", "The gap in r²SCAN+rVV10 is typically 20 to 30% too narrow, by our tests."], "caution": "Some of these results are doubtful; see the notes after them.", "values": {"host_band_gap_eV": 2.26, "stable_charges": [1, 0], "transition_levels": [{"charges": "+1/0", "above_valence_band_eV": 2.21, "below_conduction_band_eV": 0.05, "kind": "shallow donor"}], "formation_energy_with_fermi_level_at_valence_band_top_eV": {"+1": -0.99, "0": 1.23}, "formation_energy_with_fermi_level_in_mid_gap_eV": 0.14, "growth_for_these_energies": {"favours_the_defect": "most", "chemical_potentials_from_elements_at_0_K_eV": {"Li": -1.3}, "in_equilibrium_with": ["solid Cs₁₁O₃ from the Materials Project", "solid Li₂O from the Materials Project"]}}, "structure": {"cell": {"a": 4.132, "c": 19.421}, "sites": [["Cs", "6c", 0, 0, 0.2553], ["O", "3a", 0, 0, 0]], "relaxed_in": "r²SCAN+rVV10", "starting_structure": "a measured one from the Crystallography Open Database"}, "ground_state": {"method": "r²SCAN+rVV10", "program": "our DFT code", "energy_above_hull_meV_per_atom": 0, "magnetic_order": "none"}, "notes_on_the_results": {"notes": ["Aligned by the mean electrostatic potential, HSE06's valence-band top lies 0.58 eV below r²SCAN+rVV10's, and its conduction-band bottom 0.12 eV above r²SCAN+rVV10's, whose gap is 1.57 eV with the supercell's settings. Unless it is said below, a deep level stays put while those edges move, so its depth changes by that edge's shift.", "The level (+1/0) is shallow: no deeper state of its electron was found by a search that began in PBEsol, and a hydrogen-like model with a calculated band mass of 0.37 free-electron masses binds it by roughly 0.05 eV.", "At a charge of +1, it has 3 O at 1.94 to 1.99 Å.", "From its element at 0 K, whatever else that would form, it costs 1.30 eV less.", "With the Fermi level at the valence-band top, the formation energy is 4.78 eV at a charge of −1. By these runs that charge is never stable, and in a larger cell the defect may not keep it.", "O₂ is taken as no richer than at 1000 K and 1 bar, and all else is at 0 K. With the Fermi level less than 0.99 eV above the valence-band top its energy is below zero, so it would form until it had pushed the Fermi level back."], "on_the_method": {"known_error": "This sort of defect wasn't checked systematically, but donors' levels deeper than 0.1 eV were 0.4 eV from measured ones on average, and anion vacancies' 0.6 eV; formation energies were 0.5 eV off for Schottky and Frenkel pairs, nearly all in halides, and a like calculation of neutral oxygen vacancies was 0.8 eV off."}}, "run_times": {"this_property": ["Our DFT code, r²SCAN single point, 2 runs (3 atoms): 4 s (108 k-points) and 6 s (500 k-points) on 4 vCPUs (AMD EPYC).", "Our DFT code, r²SCAN single point with band energies, 3 runs (3 atoms, 108 k-points): from 4 s (bands at 11 k-points) to 5 s (bands at 19 k-points) on 4 vCPUs (AMD EPYC), summing to 14 s.", "Our DFT code, HSE06 single point with band energies (3 atoms, 108 k-points, bands at 1 k-point): 6 s on 16 vCPUs (AMD EPYC).", "Our DFT code, r²SCAN single point with band energies (3 atoms, 196 k-points, bands at 4 k-points): 3 s on 4 vCPUs (AMD EPYC 9R45).", "Our DFT code, r²SCAN DFPT Γ-point phonons, permittivity and Born charges with their ground state (3 atoms, 196 k-points, further k-points of its own for the field's response): 29 s on 4 vCPUs (Intel Xeon Platinum 8488C).", "pydefect, finite-size charge corrections, 9 runs: 2 s each on 4 vCPUs (Intel Xeon), summing to 18 s.", "Its runs, timed or not, include those on the perfect crystal, and any on an element, but not those behind its hull of competing phases."]}}